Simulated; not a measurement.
{"formula": "SnTe2S6", "space_group": "C2/m", "property": "phonon spectrum", "method": {"name": "harmonic phonons by finite displacements in r²SCAN+rVV10", "program": "Our DFT code for the forces and phonopy 4.13 for the interpolation, with our own scripts for the force constants and sums", "known_error": "In our tests of r²SCAN, 11 of 136 crystals with a measured structure had an imaginary mode, and in 7 crystals whose lowest mode was at 20i to 73i cm⁻¹, VASP's lay within 9 cm⁻¹ of it."}, "notes": ["The force constants are from frozen waves at 6 distinct wavevectors, on a superlattice that is at least 7 Å across.", "The LO–TO splitting is from Born charges and ε∞ found by perturbation theory in our DFT code with r²SCAN.", "The optical frequencies at Γ are without the shift of the longitudinal modes.", "The zone's boundary is listed only where a wave doubles the cell.", "The dispersion's lines are in the reciprocal axes of the conventional cell, and run from Γ up to the wave that doubles the primitive cell. A point with * is interpolated, which is least sure for the lowest branches, and can make a real mode imaginary. At ζ = 0 the longitudinal modes have their shift for that direction. On a superlattice under 10 Å across, a low mode with * can be off by half or more, as one was in our test of HfVGe.", "A negative frequency is an imaginary one.", "Wavevectors q are in the reciprocal axes of the conventional cell.", "The values leave out spin–orbit coupling.", "The remaining notes are on the crystal's structure and ground state.", "Without spin–orbit coupling, a narrow gap in r²SCAN+rVV10 of a compound of Sb, Te, Hg or Tl can be too wide as well as too narrow."], "caution": "Some of these results are doubtful; see the notes after them.", "values": {"has_imaginary_modes": true, "most_imaginary_frequency_cm-1": -82, "most_imaginary_at": "q = (1, 0, 1/2)", "highest_frequency_cm-1": 334, "optical_frequencies_at_gamma_cm-1": [-65, 36, 51, 62, 80, 88, 98, 122, 154, 155, 200, 215, 217, 228, 229, 234, 248, 264, 277, 284, 289, 294, 303, 323], "highest_longitudinal_frequency_at_gamma_cm-1": 332, "frequencies_at_zone_boundary_cm-1": {"q = (1, 0, 1/2)": [-82, -19, 27, 31, 49, 57, 66, 71, 84, 102, 125, 156, 158, 202, 211, 219, 224, 232, 233, 249, 259, 275, 277, 288, 299, 310, 334], "q = (0, 0, 1/2)": [-75, -39, 30, 40, 41, 60, 64, 69, 89, 91, 150, 159, 193, 200, 213, 213, 229, 236, 254, 264, 266, 275, 284, 292, 304, 305, 312], "q = (1, 0, 0)": [-61, -15, 19, 36, 39, 65, 70, 75, 86, 91, 145, 163, 195, 198, 210, 216, 226, 236, 250, 262, 266, 273, 276, 289, 308, 309, 319], "q = (1/2, 1/2, 0)": [-60, -59, 66, 74, 74, 93, 104, 119, 129, 143, 148, 148, 176, 186, 211, 216, 229, 232, 238, 246, 252, 259, 266, 284, 290, 297, 302], "q = (1/2, 1/2, 1/2)": [-53, -40, 66, 69, 80, 95, 107, 118, 123, 143, 145, 147, 170, 184, 213, 217, 229, 239, 242, 245, 250, 254, 265, 283, 289, 295, 301]}, "dispersion_cm-1": {"(ζ, 0, 0)": {"ζ = 0": [-65, 0, 0, 0, 36, 51, 62, 80, 88, 98, 138, 155, 200, 209, 215, 217, 229, 234, 247, 259, 264, 279, 284, 289, 294, 305, 331], "ζ = 1/2*": [-64, 12, 19, 26, 30, 49, 64, 78, 90, 101, 136, 160, 199, 202, 216, 216, 228, 235, 249, 258, 265, 275, 284, 290, 297, 310, 325], "ζ = 1": [-61, -15, 19, 36, 39, 65, 70, 75, 86, 91, 145, 163, 195, 198, 210, 216, 226, 236, 250, 262, 266, 273, 276, 289, 308, 309, 319]}, "(0, ζ, 0)": {"ζ = 0": [-65, 0, 0, 0, 51, 61, 78, 80, 98, 122, 154, 155, 200, 206, 217, 227, 228, 234, 248, 264, 277, 280, 284, 289, 294, 303, 323], "ζ = 1/2*": [-60, -60, 66, 74, 74, 96, 97, 124, 133, 138, 144, 149, 177, 186, 210, 217, 228, 235, 238, 245, 251, 256, 269, 284, 289, 298, 302], "ζ = 1": [-61, -15, 19, 36, 39, 65, 70, 75, 86, 91, 145, 163, 195, 198, 210, 216, 226, 236, 250, 262, 266, 273, 276, 289, 308, 309, 319]}, "(0, 0, ζ)": {"ζ = 0": [-65, 0, 0, 0, 36, 51, 62, 80, 88, 98, 139, 155, 200, 203, 215, 217, 229, 234, 248, 264, 266, 279, 284, 289, 294, 303, 325], "ζ = 1/4*": [-71, -11, 17, 26, 34, 50, 66, 73, 88, 100, 142, 157, 198, 200, 214, 215, 229, 235, 251, 264, 267, 274, 287, 292, 294, 304, 320], "ζ = 1/2": [-75, -39, 30, 40, 41, 60, 64, 69, 89, 91, 150, 159, 193, 200, 213, 213, 229, 236, 254, 264, 266, 275, 284, 292, 304, 305, 312]}}, "density_of_states": {"bin_width_cm-1": 20, "percent_of_modes": [1, 3, 5, 8, 4, 5, 6, 8, 3, 5, 8, 9, 9, 6, 10, 6, 1], "percent_imaginary": 3.6}, "mean_frequency_cm-1": null, "zero_point_energy_meV_per_atom": null, "vibrational_entropy_J_per_K_mol_atoms": null, "isochoric_heat_capacity_J_per_K_mol_atoms": null}, "structure": {"cell": {"a": 16.111, "b": 3.753, "c": 7.366, "beta": 100.21}, "sites": [["Sn", "2a", 0, 0, 0], ["Te", "4i", 0.3361, 0, 0.6772], ["S", "4i", 0.1585, 0, 0.0524], ["S", "4i", 0.1547, 0, 0.5658], ["S", "4i", 0.4973, 0, 0.7528]], "relaxed_in": "r²SCAN+rVV10", "starting_structure": "a calculated one from the Alexandria database"}, "ground_state": {"method": "r²SCAN+rVV10", "program": "our DFT code", "energy_above_hull_meV_per_atom": 63, "magnetic_order": "none"}, "notes_on_the_results": {"notes": ["There are imaginary modes at 6 of the 6 wavevectors that were calculated. The lowest calculated mode is 82i cm⁻¹ at q = (1, 0, 1/2). It has 58% of its kinetic energy on S and 42% on Te, and moves the atoms mostly along b. S moves furthest. So the crystal would distort at 0 K, unless zero-point motion prevents it. Heat can make such a structure stable, which harmonic phonons can't show.", "The sums over the modes don't count as values, since they need every mode to be real. With every imaginary mode, which is 3.6% of all, taken as a real one of the same size, the sums over the zone give a mean frequency of 179 cm⁻¹, a zero-point energy of 33.3 meV per atom, and at 298 K an entropy of 34.2 and a heat capacity of 23.2 J/(K·mol of atoms)."]}, "run_times": {"this_property": ["Our DFT code, r²SCAN+rVV10 single point, 81 runs: from 7 s (9 atoms, 288 k-points) to 33 s (18 atoms, 144 k-points) on 16 vCPUs, summing to 30 min.", "Our DFT code, r²SCAN DFPT permittivity and Born charges with their ground state (9 atoms, 120 k-points, further k-points of its own for the field's response): 57 s on 16 vCPUs (AMD EPYC).", "phonopy, phonon spectrum and thermal properties from given force constants (9 atoms): 3 s on 4 vCPUs (AMD EPYC).", "phonopy, phonon density of states from given force constants (9 atoms): 2 s on 4 vCPUs (AMD EPYC).", "phonopy, phonon dispersion from given force constants (9 atoms): 1 s on 4 vCPUs (AMD EPYC).", "Together these used 8.2 vCPU-hours."]}}